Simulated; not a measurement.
{"formula": "MgAg5Zn2Ga", "space_group": "Cmc2_1", "property": "electric field gradients and quadrupole couplings", "method": {"name": "r²SCAN", "program": "dft", "known_error": "In our tests on 74 crystals, 83 quadrupole couplings of various elements lay typically 10% from the measured ones, and within 25% four times in five, though small ones can be far off."}, "notes": ["The gradients are for atoms at rest. Vzz is the tensor's principal value of largest size. A coupling is the size of eQVzz/h, for the isotope's tabulated quadrupole moment Q (Stone, IAEA, INDC(NDS)-0833, 2021). A site's number counts its element's sites in the structure's order."], "caution": "Some of these results are doubtful; see the notes after them.", "structure": {"cell": {"a": 2.897, "b": 16.12, "c": 13.049}, "sites": [["Mg", "4a", 0, 0.2271, 0], ["Ag", "4a", 0, 0.0293, 0.3082], ["Ag", "4a", 0, 0.0573, 0.0002], ["Ag", "4a", 0, 0.2009, 0.6743], ["Ag", "4a", 0, 0.2069, 0.3238], ["Ag", "4a", 0, 0.4538, 0.1453], ["Zn", "4a", 0, 0.3732, 0.6646], ["Zn", "4a", 0, 0.3781, 0.337], ["Ga", "4a", 0, 0.114, 0.4901]], "relaxed_in": "r²SCAN", "starting_structure": "a calculated one from the Alexandria database"}, "values": {"sites": {"Mg": {"Vzz_1e21_V_per_m2": 0.18, "asymmetry": 0.6, "isotope": "25Mg", "quadrupole_coupling_size_MHz": 0.85, "highest_NQR_line_MHz": 0.24}, "Ag1": {"Vzz_1e21_V_per_m2": 1.07, "asymmetry": 0.72}, "Ag2": {"Vzz_1e21_V_per_m2": -2.38, "asymmetry": 0.52}, "Ag3": {"Vzz_1e21_V_per_m2": 1.88, "asymmetry": 0.23}, "Ag4": {"Vzz_1e21_V_per_m2": -2.77, "asymmetry": 0.52}, "Ag5": {"Vzz_1e21_V_per_m2": -1.17, "asymmetry": 0.31}, "Zn1": {"Vzz_1e21_V_per_m2": 1.59, "asymmetry": 0.67, "isotope": "67Zn", "quadrupole_coupling_size_MHz": 4.69, "highest_NQR_line_MHz": 1.31}, "Zn2": {"Vzz_1e21_V_per_m2": -1.87, "asymmetry": 0.76, "isotope": "67Zn", "quadrupole_coupling_size_MHz": 5.52, "highest_NQR_line_MHz": 1.52}, "Ga": {"Vzz_1e21_V_per_m2": 4.76, "asymmetry": 0.95, "Vzz_axis": "along a (towards a neighbouring Ga)", "isotope": "69Ga", "quadrupole_coupling_size_MHz": 19.7, "highest_NQR_line_MHz": 11.2}}}, "ground_state": {"method": "r²SCAN", "program": "dft", "energy_above_hull_meV_per_atom": 59, "magnetic_order": "none"}, "notes_on_the_results": {"notes": ["At Ga, a coarser mesh of k-points changes the gradient by 10%.", "By Löwdin's projections, Ga's p orbital along the axis of Vzz holds 0.73 electrons, and the two across it 1.01 each on average. These counts move charge from anions to cations, so they compare only between sites with like neighbours, and to about 0.03 electron. In our tests such counts followed large changes of a gradient, but not always those of about 10%.", "At Mg, Ag1, Ag2, Ag3, Ag4, Ag5, Zn1 and Zn2, a coarser mesh of k-points may change the gradient by up to a quarter, or by 0.04 × 10²¹ V/m² where it is small.", "Where the asymmetry is near 1, Vzz's sign and axis say little."]}, "run_times": {"this_property": ["r²SCAN single point with electric field gradients, 2 runs (18 atoms): 49 s (320 k-points) and 95 s (720 k-points) on 16 vCPUs (Intel Xeon).", "r²SCAN single point (18 atoms, 320 k-points): 38 s on 16 vCPUs (AMD EPYC).", "Together these used 49 vCPU-minutes."]}}